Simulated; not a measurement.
{"formula": "Y2Cu3Al5", "space_group": "Ibam", "property": "electric field gradients and quadrupole couplings", "method": {"name": "r²SCAN", "program": "dft", "known_error": "In our tests on 74 crystals, 83 quadrupole couplings of various elements lay typically 10% from the measured ones, and within 25% four times in five, though small ones can be far off."}, "notes": ["The gradients are for atoms at rest. Vzz is the tensor's principal value of largest size. A coupling is the size of eQVzz/h, for the isotope's tabulated quadrupole moment Q (Stone, IAEA, INDC(NDS)-0833, 2021). A site's number counts its element's sites in the structure's order."], "caution": "Some of these results are doubtful; see the notes after them.", "structure": {"cell": {"a": 10.356, "b": 11.603, "c": 5.833}, "sites": [["Y", "8j", 0.2436, 0.3686, 0], ["Cu", "4a", 0, 0, 0.25], ["Cu", "8j", 0.1275, 0.6271, 0], ["Al", "4b", 0.5, 0, 0.25], ["Al", "8g", 0, 0.2472, 0.25], ["Al", "8j", 0.145, 0.1087, 0]], "relaxed_in": "r²SCAN", "starting_structure": "a calculated one from the Alexandria database"}, "values": {"sites": {"Y": {"Vzz_1e21_V_per_m2": 3.85, "asymmetry": 0.08}, "Cu1": {"Vzz_1e21_V_per_m2": 1.36, "asymmetry": 1.0, "isotope": "63Cu", "quadrupole_coupling_size_MHz": 7.25, "highest_NQR_line_MHz": 4.18}, "Cu2": {"Vzz_1e21_V_per_m2": 1.82, "asymmetry": 0.05, "Vzz_axis": "at 14° to its shortest bond (to Al)", "isotope": "63Cu", "quadrupole_coupling_size_MHz": 9.68, "highest_NQR_line_MHz": 4.84}, "Al1": {"Vzz_1e21_V_per_m2": -0.33, "asymmetry": 0.66, "isotope": "27Al", "quadrupole_coupling_size_MHz": 1.17, "highest_NQR_line_MHz": 0.327}, "Al2": {"Vzz_1e21_V_per_m2": -1.33, "asymmetry": 0.16, "isotope": "27Al", "quadrupole_coupling_size_MHz": 4.71, "highest_NQR_line_MHz": 1.41}, "Al3": {"Vzz_1e21_V_per_m2": -0.82, "asymmetry": 0.51, "isotope": "27Al", "quadrupole_coupling_size_MHz": 2.91, "highest_NQR_line_MHz": 0.833}}}, "ground_state": {"method": "r²SCAN", "program": "dft", "energy_above_hull_meV_per_atom": 27, "magnetic_order": "none"}, "notes_on_the_results": {"notes": ["By Löwdin's projections, Cu1's d orbitals hold 9.70 electrons, and dxy + dx²−y² − (dxz + dyz)/2 − dz² is 0.00, with z along the axis of Vzz; Cu2's d orbitals hold 9.69 electrons, and dxy + dx²−y² − (dxz + dyz)/2 − dz² is +0.01, with z along the axis of Vzz. These counts move charge from anions to cations, so they compare only between sites with like neighbours, and to about 0.03 electron. A positive imbalance makes Vzz more positive, but uneven p orbitals, which aren't counted, often outweigh it.", "At Y, Al1, Al2 and Al3, a coarser mesh of k-points may change the gradient by up to a quarter, or by 0.04 × 10²¹ V/m² where it is small.", "Where the asymmetry is near 1, Vzz's sign and axis say little."]}, "run_times": {"this_property": ["r²SCAN single point with electric field gradients, 2 runs (20 atoms): 26 s (288 k-points) and 34 s (540 k-points) on 16 vCPUs (Intel Xeon).", "r²SCAN single point (20 atoms, 288 k-points): 31 s on 16 vCPUs (Intel Xeon).", "Together these used 24 vCPU-minutes."]}}